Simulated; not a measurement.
{"material": "amorphous Ge₄₁Sb₇Se₂₈S₂₄", "nominal_atomic_percent": {"Ge": 41.0, "S": 24.0, "Sb": 7.0, "Se": 28.0}, "how_its_cells_were_made": "A learned potential (a NEP) cooled 6 melts of about 100 atoms (starting temperature 1200 K) at 0.7 K/ps, under 0.3 GPa, and another, PET-MAD, annealed them. VASP, in r²SCAN+rVV10 without spin, then relaxed each glass's atoms and volume at 0 K. The melts were cooled under a load, which was chosen to bring six trial glasses near their measured densities. So fast a quench leaves more disorder than a real glass has, and the composition may really crystallise or unmix.", "cell": "Number 5 of 6. One cell's values scatter about the glass's.", "atoms_in_the_cell": {"Ge": 41, "S": 24, "Sb": 6, "Se": 28}, "structure": {"method": "A learned potential's quench, last relaxed in r²SCAN+rVV10 by our DFT code.", "cubic_cell_side_angstrom": 13.774, "positions_angstrom": {"Ge": [[3.02, 1.8, 4.42], [6.35, 0.82, 9.09], [3.14, 12.27, 5.86], [0.78, 9.94, 5.91], [7.99, 10.28, 1.48], [2.52, 5.42, 4.42], [4.89, 4.15, 7.17], [6.54, 6.49, 3.24], [4.5, 9.08, 12.54], [9.81, 10.91, 11.89], [7.88, 3.11, 11.25], [6.5, 5.08, 0.38], [7.54, 11.98, 3.43], [13.25, 13.05, 7.32], [3.69, 10.25, 10.5], [3.77, 2.95, 11.12], [10.14, 1.95, 11.34], [9.75, 8.01, 8.48], [3.14, 12.71, 12.59], [13.32, 13.39, 3.8], [7.23, 13.63, 11.44], [7.03, 9.69, 9.87], [4.51, 9.48, 4.12], [10.53, 9.53, 2.06], [11.64, 5.65, 10.94], [4.65, 10.31, 0.97], [1.59, 5.43, 7.93], [13.62, 6.44, 6.34], [10.85, 5.55, 3.32], [10.52, 13.59, 9.69], [10.3, 12.52, 5.48], [4.54, 4.97, 3.09], [7.78, 1.42, 5.66], [13.77, 9.42, 2.4], [11.15, 7.11, 1.35], [11.61, 3.58, 0.55], [2.52, 13.65, 2.05], [11.32, 5.87, 5.74], [8.44, 4.97, 3.53], [5.1, 6.86, 10.36], [0.59, 3.15, 8.27]], "S": [[2.07, 11.79, 10.87], [1.42, 3.51, 4.71], [11.56, 3.49, 2.78], [3.67, 7.02, 12.18], [3.06, 8.63, 9.02], [6.73, 8.96, 11.97], [2.5, 11.49, 0.61], [6.18, 0.35, 6.85], [8.85, 10.99, 9.87], [6.83, 7.17, 1.11], [11.85, 3.34, 10.71], [7.25, 2.94, 9.07], [11.91, 9.05, 3.8], [4.99, 3.06, 4.19], [3.3, 9.85, 6.01], [6.52, 1.82, 12.45], [9.88, 5.59, 9.26], [7.4, 8.11, 8.38], [10.47, 8.78, 12.27], [1.4, 3.35, 10.52], [3.41, 5.98, 6.46], [13.46, 0.8, 5.69], [12.22, 10.78, 0.93], [11.22, 12.72, 3.44]], "Sb": [[1.05, 7.44, 9.74], [10.58, 3.92, 7.45], [12.82, 9.45, 12.68], [2.92, 2.21, 7.23], [0.08, 1.9, 12.09], [7.94, 4.12, 6.05]], "Se": [[10.36, 5.46, 13.41], [0.8, 7.03, 4.17], [8.81, 12.01, 13.75], [11.7, 11.32, 6.96], [9.97, 0.87, 6.46], [0.18, 0.71, 1.87], [5.45, 12.37, 12.7], [8.43, 11.11, 5.48], [5.09, 11.78, 3.73], [3.46, 8.51, 2.29], [12.83, 0.67, 9.14], [10.7, 1.51, 13.66], [2.57, 1.15, 13.19], [7.58, 0.6, 3.4], [1.41, 11.86, 3.87], [1.36, 11.65, 7.72], [3.88, 1.04, 9.44], [3.95, 4.87, 9.4], [0.13, 3.89, 13.74], [4.2, 4.51, 0.79], [7.13, 5.35, 11.85], [6.42, 8.25, 4.82], [13.43, 7.4, 0.55], [5.35, 11.15, 9.04], [13.3, 8.4, 7.78], [11.72, 12.18, 11.4], [9.62, 7.47, 6.05], [7.87, 3.57, 1.63]]}}, "density": {"method": "The volume that VASP's r²SCAN+rVV10 gave after the learned potential's quench.", "known_error": "It was about 4% under the measured density in 32 chalcogenide glasses and films.", "g_per_cm3": 4.25}, "thermal_conductivity": {"method": "Calculated by the harmonic theory of Allen and Feldman, in r²SCAN+rVV10 without spin, by our plane-wave PAW DFT code. That relaxed the cell's atoms again at its volume, to 0.003 eV/Å, and found its force constants by perturbation theory, at 300 eV and Γ. They were interpolated to 4×4×4 wavevectors, with the long-ranged forces of the Born charges. A mode's diffusivity sums its couplings to the others by the heat flux, and we gave that sum's delta function a Gaussian's standard deviation of 0.48 meV, which is four spacings of the lower half of the modes. The modes have Bose–Einstein statistics, and the structure is frozen at every temperature. Anharmonicity, the long free paths of sound waves, any electrons' heat and a film's interfaces are left out.", "known_error": "It usually reads low, and it failed its check on changes. For about 35 chalcogenide glasses and films at room temperature, it gave a median of about 0.75 of the measured value, and 0.6 to 1.15 for eight in ten. Most bulk selenides read about 0.7, as did Ge₂Sb₂Te₅, the best-measured film, while one laboratory's films and two Te-rich glasses mostly read high. It followed the changes among bulk Ge–Ga–Se glasses, but among like tellurides it did worse than assuming none. Other temperatures are unchecked, and many such glasses soften or crystallise below 600 K.", "at_300_k_w_per_m_k": 0.194, "along_x_y_and_z_at_300_k_w_per_m_k": [0.187, 0.18, 0.215], "by_temperature_w_per_m_k": {"100 K": 0.168, "150 K": 0.182, "200 K": 0.189, "250 K": 0.192, "300 K": 0.194, "400 K": 0.196, "500 K": 0.197, "600 K": 0.197}}, "dielectric_response": {"method": "Perturbation theory in r²SCAN+rVV10 by our DFT code, on one shifted k-point, with the ions' part from the harmonic modes at Γ. One soft mode can dominate that part in a cell.", "known_error": "These weren't checked against measurements, and defect levels in a quenched cell's gap can inflate them. In 99 chalcogenide cells the electronic constant was a median 6% above that of a method in VASP, and the static one 9%. In this cell, the program warned that the k-points may be too few for this response.", "electronic_dielectric_constant": 9.58, "static_dielectric_constant": 22.8, "mean_born_charges_e": {"Ge": 2.14, "S": -1.95, "Sb": 1.57, "Se": -1.8}}, "run_times": ["r²SCAN+rVV10 relaxation, perturbation theory with a field and Allen–Feldman sums in our DFT code (99 atoms): 742 s on 16 vCPUs (AMD EPYC)."]}